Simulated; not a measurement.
{"film": "amorphous In–Ga–Zn oxide (In:Ga:Zn = 3:1:1)", "defect": "one added H", "method": "Plane-wave PAW DFT in VASP 6.6.1, with the potentials In_d, Ga_d_GW, Zn, O and H, at 450 eV, in a periodic amorphous cell of about 72 metal atoms, made self-consistent at the one k-point (¼, ¼, ¼). Each run begins with a rough one in PBEsol, which in a charged cell gives a BRMIX warning, as it starts from neutral atoms. Every run is a single point at a structure that r²SCAN relaxed in our DFT code, in a cell that a learned potential had quenched. A defect's structure is a minimum from a search about one site. It needn't be the lowest there, nor its charge the stable one. The cell has one defect for about 100 O, and a uniform background cancels any charge. Its O are matched to the perfect film's by the least movement, which also names any vacant site, and a distance from the defect is from the nearest of that site and its H. r²SCAN and LAK are meta-GGAs, and HSE06 is a screened hybrid. A shift is a core electron's binding energy, as XPS sees it, less its element's mean in the perfect cell. An initial-state shift has no hole, and is that of the depth of r²SCAN's 1s level, for the metals too. A shift with the hole comes from the cost in total energy of taking an electron from one atom's O 1s, In 3d, Ga 2p or Zn 2p shell and out of the cell, while the valence electrons relax, without spin, and the atoms and the other core electrons are held. That cost less the 1s level's depth is set against its mean over eight O, or two atoms of that metal, drawn at random from the perfect cell, and the difference is added to the initial-state shift. A defect's cell is aligned with the perfect one on the levels of the half of the atoms that lie furthest from the defect. The atoms described are any hydroxyl's O, the nearest metal to any H on metal and, where electrons are trapped, the nearby metal or pair of metals whose spheres gain most s electrons in r²SCAN. Beside an H, those must also match the metals that hold the electrons in our DFT code. If that leaves no O or no metal, the most changed one is added, which is that within 4 Å whose 1s level the defect moves most, up or down. In, Ga and Zn count as bonded to O within 2.65, 2.35 and 2.5 Å, and to H within 2.45, 2.2 and 2.25, and H to O within 1.3.", "film's_making": "The film is modelled by 8 cubic, periodic and stoichiometric cells of 168 atoms, with no surface and no hydrogen of their own. A learned potential cooled each from a melt, at 10 K/ps from 1,900 to 700 K, at no pressure. r²SCAN relaxed the cells to zero pressure, though a cube keeps a shear stress of about 1 GPa, and aged them: it put a vacancy (neutral, and +2) or a proton at each O, or a hydride beside each metal atom, relaxed, undid that and relaxed again, and kept any form that was over 0.04 eV lower with no O–O or metal–metal bond. A wider search can still find lower ones. A sputtered or ALD film isn't made so, and its structure may differ.", "known_errors": "An initial-state shift can have the wrong sign beside a defect: in our first 450 or so defects, r²SCAN's hole added 0.4 to 1.0 eV at a hydroxyl, and took 0.3 to 1.0 eV from a metal with trapped electrons, 0.2 ± 0.1 from a hydride's metal and 0.1 ± 0.2 from an O beside a vacancy. Beside a charged defect that was alone, with no free carriers, the shifts would be roughly 0.2 eV higher for each positive charge and lower for each negative one, which can be 100% of them, and that isn't added. The few drawn atoms leave the zero of the shifts with a hole unsure by about 0.04 eV, or 8% of a shift of 0.5 eV. In five defects' cells, a cutoff of 600 eV or four k-points moved r²SCAN's shifts by at most 0.01 eV, or 2% of their mean size. Between gases, such shifts were within about 5% of those of PySCF with all electrons, though each metal had only two or three gases. No larger cell was tried, and no second code has repeated a film.", "lab_check": "Against hydroxyls' measured O 1s shifts in eight crystalline hydroxides and oxyhydroxides, r²SCAN's were 14% (0.16 eV) off on average, mostly too small, which passes our bar of 25%. LAK's and HSE06's were 12% off. In amorphous InGaZnO₄, ZnGa₂O₄ and ZnAl₂O₄, seven separations of O 1s from a metal's line, less the same in that metal's own oxide, were 92% (0.23 eV) off in r²SCAN, which misses that bar, though the sources themselves scatter by 0.1 to 0.3 eV. The shifts of metal–metal bonds in GaSe and InSe had the right sign and were 33% too small, but are too few for a test. No shift at a vacancy or a hydride was checked.", "series": "XPS shifts: added H atoms in amorphous In–Ga–Zn oxide (In:Ga:Zn = 3:1:1)", "cell": {"name": "cell 3, site 118", "atoms_with_no_defect": "In42 Ga14 Zn14 O98", "side_Å": 13.0, "film's_density_g/cm³": 6.27}, "charge": "−1", "hydrogen_is": "a hydroxyl", "atoms_within_4_Å_of_the_defect_or_described_below,_by_their_numbers_in_this_cell,_xyz_in_Å": "H 168: 0.00 0.00 0.00; O 118: -0.22 -0.95 0.14; O 83: 0.58 1.69 0.09; Zn 59: 1.23 -1.04 1.61; Zn 69: -0.32 -1.06 -2.10; Ga 42: -0.49 1.74 1.67; O 150: 0.90 0.37 -2.42; Ga 43: 0.07 1.92 -1.77; In 22: -2.49 -0.84 0.05; O 87: -2.14 0.86 1.45; O 139: 0.67 0.74 2.65; Ga 45: 2.40 1.54 0.45; O 80: -2.07 -0.18 -2.03; O 92: 2.93 -0.08 1.18; Ga 51: 2.68 -0.03 -2.39; O 101: 2.84 -1.65 -1.52; O 130: -0.15 -3.00 -2.14; O 114: 2.32 -2.81 0.94; Zn 65: -0.96 -2.87 2.27; O 153: 3.29 1.41 -1.25; O 122: 0.62 -2.09 3.16; O 148: -2.62 -1.77 2.22; Zn 64: -2.11 2.74 -1.75; In 41: 1.68 -3.40 -1.15; O 131: -2.85 -2.59 -0.98; O 157: -0.65 -3.89 0.58", "about_this_form": ["In r²SCAN this form's highest filled level lies over the conduction edge or within 0.3 eV of it, so in a larger cell the band may take its electrons.", "Its H is bonded as at charge +1, and metals nearby trap the two further electrons. Except in Ga-rich films with no In, such forms nearly always lie over their site's form at +1 in HSE06, even with the Fermi level at the conduction edge."], "atoms": [{"line": "O 1s of atom 118", "is": "a hydroxyl's O", "neighbours_(and_how_many_O_each_metal_has)": "Zn at 2.07 Å (5 O), Zn at 2.24 Å (4 O), In at 2.27 Å (6 O); H at 0.982 Å", "from_the_defect_Å": 0.98, "in_the_perfect_film": "Zn at 1.91 Å (4 O), Zn at 1.94 Å (5 O), In at 2.10 Å (5 O)", "moved_from_there_Å": 0.28, "initial-state_shift_in_r²SCAN_eV": 0.82, "of_which_the_change_from_the_perfect_film_eV": 1.11, "shift_with_the_hole_eV": {"r²SCAN": 1.42, "LAK": 1.57, "HSE06": 1.4}}, {"line": "Ga 2p of atom 43", "is": "a metal with a share of the trapped electrons", "neighbours": "O at 1.86, 1.88 and 1.95 Å; nearest metal Zn at 2.34 Å", "from_the_defect_Å": 2.62, "in_the_perfect_film": "O at 1.82, 1.82, 1.84 and 1.87 Å; nearest metal Zn at 2.90 Å", "moved_from_there_Å": 0.35, "s_electrons_gained_in_r²SCAN": 0.13, "initial-state_shift_in_r²SCAN_eV": -0.16, "of_which_the_change_from_the_perfect_film_eV": -0.21, "shift_with_the_hole_eV": {"r²SCAN": -0.67, "LAK": -0.73, "HSE06": -0.75}}, {"line": "Zn 2p of atom 64", "is": "a metal with a share of the trapped electrons", "neighbours": "O at 1.95, 1.99 and 2.11 Å; nearest metal Ga at 2.34 Å", "from_the_defect_Å": 3.88, "in_the_perfect_film": "O at 1.88, 1.94, 1.96 and 2.02 Å; nearest metal Ga at 2.90 Å", "moved_from_there_Å": 0.33, "s_electrons_gained_in_r²SCAN": 0.07, "initial-state_shift_in_r²SCAN_eV": 0.59, "of_which_the_change_from_the_perfect_film_eV": 0.43, "shift_with_the_hole_eV": {"r²SCAN": -0.15, "LAK": -0.21, "HSE06": -0.26}}], "other_atoms_within_4_Å": {"columns": "the atom (and its neighbours), its distance from the defect in Å, its initial-state shift in r²SCAN, and the change in that from the perfect film, in eV", "rows": ["O 83 (Ga3) 1.79 0.74 0.04", "Zn 59 (5 O) 2.28 0.00 0.28", "Zn 69 (4 O) 2.37 0.33 -0.24", "Ga 42 (4 O) 2.47 0.06 0.10", "O 150 (Ga2Zn) 2.61 0.05 -0.24", "In 22 (6 O, was 5 O) 2.63 0.20 -0.18", "O 87 (In3Ga) 2.72 0.66 0.02", "O 139 (InGaZn) 2.83 -0.24 -0.02", "Ga 45 (4 O) 2.89 0.09 -0.06", "O 80 (In2Zn2, was InGaZn) 2.91 -0.40 -0.78", "O 92 (In2GaZn) 3.16 0.29 0.02", "Ga 51 (4 O) 3.59 0.07 0.02", "O 101 (In2Ga) 3.62 -0.15 0.01", "O 130 (In2GaZn) 3.69 0.54 0.02", "O 114 (In4Zn) 3.76 -0.44 0.13", "Zn 65 (4 O) 3.78 0.10 0.13", "O 153 (In2Ga2) 3.79 0.82 -0.01", "O 122 (InZn3) 3.84 0.32 0.09", "O 148 (In2GaZn) 3.87 0.81 -0.10", "In 41 (5 O) 3.97 0.20 0.12", "O 131 (InGaZn, was InGaZn2) 3.98 -0.28 -0.78", "O 157 (InGaZn) 3.99 0.05 0.09"]}, "initial-state_shifts_in_r²SCAN_of_the_cell's_97_O_other_than_a_hydroxyl's": {"mean_change_from_the_perfect_film_of_the_14_within_4_Å_eV": -0.11, "greatest_eV": {"here": 0.88, "at_the_same_sites_in_the_perfect_film": 0.94}, "number_over_+0.8_eV": {"here": 3, "at_the_same_sites_in_the_perfect_film": 3}}, "rough_addition_to_the_shifts_beside_the_defect_if_it_were_alone,_with_no_background_or_free_carriers,_as_a_point_charge_in_the_film's_calculated_static_permittivity_eV": -0.19, "mean_seconds_for_one_hole_on_16_vCPUs,_with_the_last_two_starting_from_r²SCAN's_orbitals": {"the start in PBEsol": 279, "r²SCAN": 438, "LAK": 620, "HSE06": 2701}, "run_times": ["r²SCAN ground state, with core levels and field gradients, in VASP, 2 runs (168 to 169 atoms): 531 to 777 s each on 16 vCPUs (AMD EPYC, Intel Xeon).", "single points with a core hole in r²SCAN, then LAK, then HSE06, in VASP, 3 runs (169 atoms): 3,519 to 4,307 s each on 16 vCPUs (AMD EPYC, Intel Xeon).", "LAK ground state, with core levels and field gradients, in VASP (169 atoms): 875 s on 16 vCPUs (Intel Xeon).", "HSE06 ground state, with core levels and field gradients, in VASP (169 atoms): 4,244 s on 16 vCPUs (AMD EPYC)."]}